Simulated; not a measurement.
{"formula": "Fe6Sn23", "space_group": "Fm-3m", "property": "relaxed structure and formation energy", "method": {"name": "r²SCAN", "program": "dft", "known_error": "On magnetic metals in our tests, it missed measured formation enthalpies by 0.08 eV per atom and volumes by 2% on average. Its competing phases and elements may have used any of our builds. Put on one zero, their energies agreed within 0.13 meV per atom in nine of ten, but about one magnetic run in fifty ended in another state."}, "notes": ["A learned potential took the relaxation's first steps, and DFT finished it. No distortion of lower symmetry was looked for, except any that an order of spins or orbitals brings, so the crystal may be unstable against one.", "The values with spin–orbit coupling rest on a further run, with no atom moved and the spins started along c. All the others leave it out.", "The hull is built from a list of measured and predicted phases of these elements, in the same method. Most of those were relaxed by a learned potential and then loosely by DFT, which in a few left the potential's cell as it was.", "In our tests the cohesive energies of 22 transition metals missed by 0.4 eV per atom on average, and a compound carries its elements' errors in proportion.", "The states at the Fermi level are averaged over about 0.1 eV.", "A label such as Sn1 counts that element's sites, in the structure's order.", "The formation energy is relative to ferromagnetic bcc Fe and grey Sn.", "Our list of phases has no other structure of this formula, so none was compared.", "r²SCAN puts the magnetic metals Cr, Fe and Co too low in energy beside many of their compounds, so one that has been made can seem unstable, most of all where that element is among its competing phases. In our tests, the formation energies of CoSb, Co₂P, Zr₂Co, HfCo₂, FeGe, FeSi and Cr₃Si lay about 0.1 to 0.2 eV per atom above measured ones, but those of Pt's alloys with Cr or Fe (CrPt₃, FePt, FePt₃ and Fe₃Pt) lay about as far below. r²SCAN puts grey tin, the reference for Sn, about 0.1 eV per atom too far below white tin, the metal (against the real difference in Mehl et al., arXiv:2010.07168). So a metal's formation energy can be about 0.1 eV too high for each Sn atom, as our fit to measured intermetallics also finds, with a wide scatter. That changes its energy above the hull only where elemental Sn is a competing phase.", "r²SCAN can give a metal moments that are too large, or that the real one lacks, and can choose the wrong order."], "caution": "Some of these results are doubtful; see the notes after them.", "values": {"formation_energy_eV_per_atom": 0.239, "energy_above_hull_meV_per_atom": 239, "cohesive_energy_eV_per_atom": 3.31, "band_gap_eV": 0.0, "states_at_fermi_level_per_eV_per_atom": 0.55, "unenhanced_sommerfeld_coefficient_mJ_per_K2_per_mol_of_atoms": 1.3, "density_g_per_cm3": 7.62, "volume_Å3_per_atom": 23.04, "magnetic_order": "antiferromagnetic", "kind_of_order_is_decided_in_this_method": true, "net_moment_μB_per_formula_unit": 0.0, "formation_energy_with_spin_orbit_eV_per_atom": 0.243, "band_gap_with_spin_orbit_eV": 0.0, "states_at_fermi_level_with_spin_orbit_per_eV_per_atom": 0.55, "dimensions_of_bonding": 3, "is_polar": false, "nearest_neighbours_Å": {"Fe–Sn": 2.67, "Sn–Sn": 3.1}, "neighbours": {"Fe": "9 Sn (4 at 2.67, 4 at 2.85 and 1 at 3.61 Å)", "Sn1": "12 Sn at 3.36 Å and 6 Fe at 3.61 Å", "Sn2": "4 Sn at 3.25 Å [tetrahedron]", "Sn3": "3 Fe at 2.85 Å and 10 Sn (3 at 3.18, 1 at 3.25 and 6 at 3.46 Å)", "Sn4": "2 Fe at 2.67 Å (145° apart) and 10 Sn (1 at 3.10, 5 at 3.36 and 4 at 3.46 Å)"}, "lowest_mixture_of_other_formulas": [{"formula": "Sn", "share_of_atoms": 0.793}, {"formula": "Fe", "share_of_atoms": 0.207}], "energy_above_that_mixture_meV_per_atom": 239}, "structure": {"cell": {"a": 13.877}, "sites": [["Fe", "24e", 0.2599, 0, 0], ["Sn", "4a", 0, 0, 0], ["Sn", "8c", 0.25, 0.25, 0.25], ["Sn", "32f", 0.3853, 0.3853, 0.3853], ["Sn", "48h", 0, 0.171, 0.171]], "relaxed_in": "r²SCAN", "before_relaxation": {"source": "a calculated one from the Open Quantum Materials Database", "space_group": "Fm-3m", "cell": {"a": 13.688}, "sites": [["Fe", "24e", 0.258, 0, 0], ["Sn", "4a", 0, 0, 0], ["Sn", "8c", 0.25, 0.25, 0.25], ["Sn", "32f", 0.3871, 0.3871, 0.3871], ["Sn", "48h", 0, 0.1722, 0.1722]]}}, "notes_on_the_results": {"notes": ["In its magnetic order, a distortion strains the crystal by up to 0.2% and shifts atoms by up to 0.04 Å, which is averaged out in the structure that is given."]}, "run_times": {"relaxation_and_ground_state": ["The learned potential PET-OMat, first guess at the structure, which DFT may not use (29 atoms): 9 s on 4 vCPUs (AMD EPYC).", "r²SCAN single point, 7 runs: from 25 s (29 atoms, 16 k-points, spin-polarised) to 95 s (29 atoms, 4×4×4 k-mesh, spin-polarised, light settings) on 4 vCPUs, summing to 7.6 min.", "r²SCAN single point, 6 runs (spin-polarised, light settings): from 14 s to 54 s (both of those: 29 atoms, 4×4×4 k-mesh) on 16 vCPUs (AMD EPYC), summing to 3.5 min.", "r²SCAN single point (58 atoms, 32 k-points, spin-polarised, light settings): 4 s on one H100 GPU.", "r²SCAN relaxation (29 atoms, 4×4×4 k-mesh, spin-polarised, 7 steps): 4.1 min on 4 vCPUs (Intel Xeon Platinum 8488C).", "r²SCAN relaxation, 3 runs (spin-polarised): from 4 s (29 atoms, 5×5×5 k-mesh, 4 steps) to 9 s (58 atoms, 64 k-points, 4 steps) on one H100 GPU, summing to 19 s.", "r²SCAN single point with band energies (58 atoms, 64 k-points, bands at 42 k-points, spin-polarised): 3.5 min on 16 vCPUs (AMD EPYC).", "r²SCAN single point with density of states (58 atoms, 3×3×3 k-mesh, 6×6×6 k-mesh for the density of states, spin-polarised): 2.3 min on 16 vCPUs (AMD EPYC).", "r²SCAN+SOC single point with density of states (58 atoms, 3×3×3 k-mesh, 6×6×6 k-mesh for the density of states): 2.3 h on 16 vCPUs (AMD EPYC).", "Together these used 41 vCPU-hours and 23 s of an H100."]}}